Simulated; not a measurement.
{"formula": "LaZnSbO", "space_group": "P4/nmm", "property": "Mössbauer parameters", "of": {"nucleus": "121Sb"}, "method": {"name": "r²SCAN", "program": "dft", "known_error": "In our tests its isomer shifts missed 16 measured ones by 0.5 mm/s on average, and its quadrupole couplings missed 83 measured ones of various elements, three of them Sb's, by 10% in the median."}, "notes": ["The parameters are for atoms at rest. The coupling is eQVzz, for a tabulated quadrupole moment Q of −543 mb (Stone, IAEA, INDC(NDS)-0833, 2021).", "The isomer shift is against InSb, from the density at the nucleus by a straight line that is fitted to measured shifts. In our tests that line put InSb itself at +0.47 mm/s, and not at zero. How well it ranks similar crystals hasn't been tested.", "Spin–orbit coupling is left out, which can move the gradients at and beside Sb. In our tests it moved some heavy elements' by next to nothing, and Bi's in Bi₂Se₃ by over half.", "The remaining notes are on the crystal's structure and ground state.", "With spin–orbit coupling a gap in r²SCAN is usually too narrow, so it needn't be nearer the real one than the gap without."], "caution": "The crystal's structure or ground state is in some doubt; see the notes after the results.", "structure": {"origin_choice": 2, "cell": {"a": 4.227, "c": 9.605}, "sites": [["La", "2c", 0.25, 0.25, 0.3797], ["Zn", "2a", 0.75, 0.25, 0], ["Sb", "2c", 0.25, 0.25, 0.8226], ["O", "2b", 0.75, 0.25, 0.5]], "relaxed_in": "r²SCAN", "starting_structure": "a calculated one from the Materials Project"}, "values": {"sites": {"Sb": {"isomer_shift_mm_per_s": 0.89, "quadrupole_coupling_mm_per_s": -1.04, "Vzz_1e21_V_per_m2": 2.38, "asymmetry": 0, "Vzz_axis": "along c"}}}, "ground_state": {"method": "r²SCAN", "program": "dft", "energy_above_hull_meV_per_atom": 0, "magnetic_order": "none"}, "notes_on_the_results": {"notes": ["By Löwdin's projections, Sb's valence shell holds 1.71 s and 4.41 p electrons, of which the p orbital along the axis of Vzz holds 1.46 electrons, and the two across it 1.47 each on average. These counts move charge from anions to cations, so they compare only between sites with like neighbours, and to about 0.03 electron. So small an imbalance says little about the gradient. In a few test crystals an s electron was worth about −19 mm/s of shift, and a p electron +1.", "The remaining notes are on the crystal's structure and ground state.", "In r²SCAN, a gap as narrow as this crystal's is often half the real one, or less."]}, "run_times": {"this_property": ["r²SCAN single point with electric field gradients (8 atoms, 256 k-points): 10 s on 4 vCPUs (Intel Xeon).", "r²SCAN single point (8 atoms, 256 k-points): 6 s on 4 vCPUs (AMD EPYC).", "Together these used 64 vCPU-seconds."]}}